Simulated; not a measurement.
{"material": "amorphous SiO₂/largely crystalline HfO₂ with an oxide layer of 50% Dy and 50% La", "family": "dipole layers between amorphous silica and largely crystalline hafnia", "design": {"dopant": "La", "codopant": "Dy", "share": 50}, "added_cations_1e14_per_cm2": {"Dy": 3.63, "La": 3.63}, "method": "Learned potentials made this structure. NEP89 quenched the two films, and PET-MAD relaxed them, and then, with every mass set to 25 u, melted the middle of the stack at 5000 K, held it at 3200 K for 4.5 ps, cooled it to 1400 K in 9 ps and then to 100 K, and relaxed it. r²SCAN in our DFT code at 500 eV (PAW, Γ point, dipole correction) then relaxed it for up to 12 steps, towards 0.12 eV/Å. Atoms tagged 0 stayed where the potentials put them, and those tagged 2 moved as one body. The undoped stacks' and crystalline oxides' values were calculated beforehand in our DFT code, with the same PAW files. A threshold shift is the vacuum step of a blank, which is the same stack with a layer of HfO₂, less this stack's. The learned potential is poor for open 4f shells, so it melted Y in place of Dy, and only the DFT relaxation tells the two apart. There Dy is trivalent, with its 4f electrons held in the core, so their levels are left out of the gap.", "check_against_measurements": "This method missed its check: for six elements, differences between mean shifts were 0.32 V off, where 0.25 was allowed and predicting no change gives 0.44. That supports a large change's direction, and not its size. The other quantities are unchecked. Measured with Dy alone, in other stacks: about −0.25 V from a 1 nm cap, of which an unknown share reached the interface (Van Elshocht et al., Journal of Vacuum Science and Technology B 27, 209, 2009).", "limits": "There is no silicon channel, gate metal or fixed charge, and the layer was put at the interface by hand. The potentials have no explicit long-range electrostatics. PET-MAD's energies favour large dipoles more than r²SCAN's do, so it probably exaggerates differences between layers. The slab's free faces can set its gap. The melt's height is fixed by an assumed volume for each oxide, which the added thickness mostly repeats.", "note": "This is one small glass. Its step scatters from glass to glass by 0.6 to 1.2 V, depending on the layer, so only the mean of many is a prediction. A state's shares are as our DFT code divides it among the atoms, and another division would give other shares.", "caution": "Some of these results are doubtful; see the notes after them.", "zero_of_the_shifts": "The blank only adds HfO₂ to HfO₂, which should shift nothing, yet its vacuum step lies 0.26 ± 0.05 V from that of the stack with no layer, for an unknown cause. So the zero of these shifts is unsure by about that much, and those from the blank were mostly more negative than the measured ones.", "threshold_shift_of_all_cells_V": {"mean": -0.479, "standard_error": 0.073, "cells": 128, "mean_from_the_stack_with_no_layer": -0.215}, "r2SCAN": {"vacuum_step_hafnia_less_silica_eV": -1.196, "slab_gap_eV": 3.957, "highest_filled_state_shares": {"O": 0.94, "Si": 0.0, "Hf": 0.05, "Dy": 0.0, "La": 0.0}, "lowest_empty_state_shares": {"O": 0.45, "Si": 0.0, "Hf": 0.51, "Dy": 0.02, "La": 0.02}, "threshold_shift_V": 0.025, "largest_force_left_eV_per_angstrom": 0.091, "dopants": {"Dy": {"effective_coordination_number": 5.4, "oxygen_bond_angstrom": 2.259, "share_of_its_oxygens_on_Si": 0.56, "share_of_its_oxygens_on_Hf": 0.44}, "La": {"effective_coordination_number": 5.5, "oxygen_bond_angstrom": 2.435, "share_of_its_oxygens_on_Si": 0.42, "share_of_its_oxygens_on_Hf": 0.63}}, "Si_O_Si_bridges": 41, "oxygens_on_one_Si": 14, "O_O_bonds": 0}, "structure_from_the_learned_potentials": {"cell_angstrom": [10.5, 10.5, 29.0], "elements": "O O O O O Si Si O O O O O O O Si O O Si O O O Si Si Si Si O O Si O O O Si O Si O O O O O O O Si O O O Si O Si O O Si Si O O Si O Si O O Si Si O O O Si O Si O O Si O Si Hf Hf Hf Hf Hf O O O O Hf O O Hf O Hf Hf Hf O O O O Hf O Hf O O O O O O O O O O O O O O O Hf Hf O Hf O Hf O O O Hf O Hf O O O O Hf O Hf O Hf Hf Hf O O O O O O O O O Hf O Dy O O La O Dy O Dy La O Dy O O O O O O La La", "tags": "11101111001111100001111010001011000001101101100001000001001011000110000121212121212221212211122211122221221121121221221211112211111121221221221111111111111111111111", "positions_angstrom": [[5.538, 10.027, 10.834], [2.176, 7.543, 10.166], [2.25, 4.492, 9.798], [6.349, 4.383, 5.564], [6.963, 9.054, 8.928], [6.947, 0.642, 15.541], [2.887, 3.192, 10.554], [4.166, 5.246, 13.992], [3.03, 7.819, 5.917], [0.044, 4.913, 8.295], [10.339, 0.442, 9.653], [5.846, 3.451, 13.352], [7.877, 10.431, 11.028], [5.645, 5.662, 11.689], [2.442, 7.685, 11.754], [4.617, 9.996, 6.085], [5.6, 1.878, 5.571], [1.66, 4.864, 8.351], [2.139, 3.711, 7.319], [5.553, 10.338, 15.614], [7.08, 7.825, 11.306], [4.923, 4.619, 12.719], [2.465, 8.824, 9.213], [7.954, 4.515, 5.829], [6.848, 6.262, 10.799], [3.749, 8.804, 8.266], [10.024, 2.492, 7.25], [2.183, 3.877, 5.698], [6.112, 2.584, 10.099], [4.959, 3.397, 7.644], [1.576, 8.84, 12.555], [8.907, 3.872, 11.233], [3.728, 3.622, 5.268], [8.817, 10.15, 5.965], [9.662, 0.844, 5.233], [1.021, 2.878, 5.103], [1.15, 9.013, 8.263], [10.081, 3.968, 12.363], [6.486, 6.494, 9.209], [2.187, 6.271, 7.756], [8.135, 5.309, 11.017], [4.085, 9.786, 11.458], [5.723, 0.973, 8.043], [9.593, 8.78, 10.101], [2.852, 9.98, 10.35], [6.803, 7.678, 8.116], [1.872, 5.429, 5.29], [10.202, 9.527, 8.747], [5.679, 7.827, 6.947], [1.783, 2.432, 11.422], [5.149, 3.364, 6.016], [10.038, 2.383, 5.623], [9.385, 9.998, 7.466], [8.171, 4.303, 7.444], [5.798, 0.552, 6.461], [3.668, 2.212, 9.536], [9.48, 3.697, 8.192], [8.848, 3.365, 5.083], [8.066, 2.685, 11.944], [4.233, 8.568, 6.752], [6.914, 9.222, 10.518], [9.245, 3.3, 9.736], [7.244, 10.468, 6.082], [8.555, 5.945, 5.312], [9.135, 7.288, 6.032], [3.986, 8.232, 11.942], [5.179, 2.31, 8.85], [8.223, 7.359, 7.39], [0.26, 7.228, 6.209], [1.817, 6.752, 6.245], [8.934, 8.699, 5.23], [9.501, 10.302, 10.904], [0.869, 1.337, 23.481], [3.963, 5.061, 19.524], [3.464, 3.087, 22.396], [10.011, 9.515, 16.739], [8.712, 6.587, 22.373], [3.911, 3.159, 20.203], [2.347, 4.836, 22.101], [9.509, 4.957, 17.998], [7.592, 4.838, 22.088], [8.641, 3.036, 17.65], [4.834, 3.091, 23.87], [7.276, 10.081, 23.906], [6.128, 1.335, 23.492], [8.778, 9.949, 20.233], [3.464, 6.589, 22.393], [1.194, 7.594, 14.256], [8.71, 10.087, 22.372], [2.021, 3.084, 23.917], [1.193, 0.191, 16.805], [1.814, 5.274, 19.174], [6.373, 6.456, 16.308], [6.129, 4.837, 23.49], [10.079, 3.086, 23.848], [0.873, 4.834, 23.483], [6.264, 8.754, 18.486], [7.033, 2.047, 16.385], [0.403, 2.835, 18.133], [4.874, 1.343, 21.911], [4.874, 8.337, 21.909], [7.278, 6.587, 23.904], [2.019, 6.587, 23.91], [8.015, 10.121, 16.352], [7.593, 8.336, 22.085], [10.121, 1.34, 21.891], [6.393, 1.155, 19.142], [8.969, 3.01, 19.971], [10.122, 8.341, 21.893], [3.777, 10.001, 20.207], [1.071, 3.008, 20.524], [6.13, 8.334, 23.488], [2.364, 9.869, 18.387], [7.277, 3.088, 23.906], [0.873, 8.338, 23.481], [3.405, 6.796, 20.356], [3.462, 10.09, 22.393], [4.833, 10.09, 23.864], [9.628, 2.785, 15.82], [2.018, 10.088, 23.914], [1.02, 2.221, 16.305], [9.327, 6.587, 20.156], [7.609, 10.243, 18.537], [5.715, 6.274, 19.462], [10.08, 6.588, 23.847], [4.833, 6.588, 23.869], [3.659, 8.363, 18.097], [4.848, 8.1, 19.76], [0.661, 5.824, 14.85], [10.114, 8.416, 19.743], [3.993, 5.073, 17.566], [0.05, 4.585, 19.778], [8.71, 3.088, 22.373], [0.006, 1.555, 19.832], [2.346, 1.339, 22.098], [10.121, 4.835, 21.895], [0.816, 8.351, 18.014], [2.348, 8.341, 22.1], [4.872, 4.842, 21.91], [0.96, 10.182, 19.816], [10.077, 10.093, 23.846], [7.592, 1.336, 22.095], [0.993, 1.794, 14.219], [4.554, 1.354, 19.706], [7.419, 0.934, 14.002], [1.697, 0.63, 12.552], [7.028, 4.206, 17.764], [3.946, 0.451, 12.539], [5.516, 4.229, 15.979], [3.358, 1.087, 18.147], [7.561, 6.284, 18.186], [1.99, 6.413, 12.584], [9.286, 2.106, 13.663], [1.736, 4.226, 13.456], [8.854, 8.458, 18.124], [6.189, 1.672, 12.077], [9.276, 0.923, 18.1], [10.03, 0.328, 12.306], [10.268, 8.736, 15.019], [2.657, 7.701, 15.501], [3.794, 3.848, 11.772], [2.216, 3.675, 15.823], [4.96, 8.198, 16.067], [1.793, 5.791, 16.941]]}, "structure_after_r2SCAN": {"cell_angstrom": [10.5, 10.5, 29.0], "elements": "O O O O O Si Si O O O O O O O Si O O Si O O O Si Si Si Si O O Si O O O Si O Si O O O O O O O Si O O O Si O Si O O Si Si O O Si O Si O O Si Si O O O Si O Si O O Si O Si Hf Hf Hf Hf Hf O O O O Hf O O Hf O Hf Hf Hf O O O O Hf O Hf O O O O O O O O O O O O O O O Hf Hf O Hf O Hf O O O Hf O Hf O O O O Hf O Hf O Hf Hf Hf O O O O O O O O O Hf O Dy O O La O Dy O Dy La O Dy O O O O O O La La", "tags": "11101111001111100001111010001011000001101101100001000001001011000110000121212121212221212211122211122221221121121221221211112211111121221221221111111111111111111111", "positions_angstrom": [[5.449, 10.004, 10.852], [2.183, 7.524, 10.139], [2.262, 4.486, 9.789], [6.349, 4.383, 5.564], [6.91, 9.061, 8.916], [6.505, 0.637, 15.311], [2.86, 3.15, 10.512], [3.906, 5.269, 13.853], [3.03, 7.819, 5.917], [0.044, 4.913, 8.295], [10.328, 0.44, 9.656], [5.735, 3.55, 13.411], [7.808, 10.465, 10.947], [5.564, 5.708, 11.68], [2.3, 7.696, 11.744], [4.617, 9.996, 6.085], [5.6, 1.878, 5.571], [1.66, 4.864, 8.351], [2.139, 3.711, 7.319], [5.076, 10.4, 15.349], [7.021, 7.853, 11.298], [4.811, 4.656, 12.674], [2.46, 8.815, 9.203], [7.954, 4.515, 5.829], [6.788, 6.29, 10.797], [3.749, 8.804, 8.266], [10.024, 2.492, 7.25], [2.183, 3.877, 5.698], [6.06, 2.633, 10.058], [4.959, 3.397, 7.644], [1.361, 8.854, 12.443], [8.781, 3.867, 11.206], [3.728, 3.622, 5.268], [8.817, 10.15, 5.965], [9.662, 0.844, 5.233], [1.021, 2.878, 5.103], [1.15, 9.013, 8.263], [9.957, 3.889, 12.33], [6.452, 6.502, 9.202], [2.187, 6.271, 7.756], [8.076, 5.343, 11.019], [3.992, 9.796, 11.472], [5.723, 0.973, 8.043], [9.55, 8.776, 10.075], [2.798, 9.98, 10.33], [6.803, 7.678, 8.116], [1.872, 5.429, 5.29], [10.202, 9.527, 8.747], [5.679, 7.827, 6.947], [1.729, 2.438, 11.385], [5.149, 3.364, 6.016], [10.038, 2.383, 5.623], [9.385, 9.998, 7.466], [8.171, 4.303, 7.444], [5.798, 0.552, 6.461], [3.618, 2.158, 9.484], [9.48, 3.697, 8.192], [8.848, 3.365, 5.083], [7.873, 2.735, 11.908], [4.233, 8.568, 6.752], [6.839, 9.251, 10.505], [9.184, 3.303, 9.723], [7.244, 10.468, 6.082], [8.555, 5.945, 5.312], [9.135, 7.288, 6.032], [3.829, 8.268, 12.029], [5.14, 2.297, 8.828], [8.223, 7.359, 7.39], [0.26, 7.228, 6.209], [1.817, 6.752, 6.245], [8.934, 8.699, 5.23], [9.421, 10.299, 10.858], [0.164, 1.265, 23.261], [3.417, 5.002, 19.387], [2.759, 3.015, 22.176], [9.418, 9.398, 16.507], [8.007, 6.515, 22.152], [3.264, 3.079, 19.987], [1.643, 4.763, 21.88], [9.051, 4.894, 17.793], [6.888, 4.766, 21.868], [8.198, 2.973, 17.428], [4.13, 3.019, 23.649], [6.572, 10.009, 23.686], [5.424, 1.263, 23.272], [8.087, 9.87, 20.022], [2.76, 6.516, 22.173], [0.737, 7.574, 14.058], [8.005, 10.014, 22.152], [1.316, 3.012, 23.697], [0.583, 0.048, 16.59], [1.275, 5.148, 19.015], [5.893, 6.439, 16.181], [5.424, 4.764, 23.269], [9.374, 3.014, 23.628], [0.169, 4.762, 23.262], [5.66, 8.698, 18.268], [6.621, 2.025, 16.174], [-0.096, 2.713, 18.014], [4.169, 1.271, 21.69], [4.17, 8.265, 21.689], [6.573, 6.515, 23.683], [1.315, 6.515, 23.689], [7.465, 10.047, 16.144], [6.889, 8.264, 21.865], [9.416, 1.268, 21.671], [5.656, 1.045, 18.88], [8.382, 2.946, 19.734], [9.417, 8.269, 21.673], [3.094, 9.927, 19.965], [0.446, 2.919, 20.411], [5.426, 8.262, 23.267], [1.713, 9.735, 18.175], [6.572, 3.016, 23.685], [0.168, 8.266, 23.26], [2.783, 6.755, 20.128], [2.758, 10.018, 22.172], [4.128, 10.018, 23.644], [9.337, 2.652, 15.684], [1.314, 10.015, 23.693], [0.749, 2.144, 16.264], [8.633, 6.532, 19.943], [6.986, 10.212, 18.303], [5.173, 6.244, 19.365], [9.375, 6.516, 23.627], [4.128, 6.516, 23.649], [3.07, 8.286, 17.876], [4.245, 8.037, 19.552], [0.314, 5.792, 14.693], [9.452, 8.351, 19.541], [3.516, 5.104, 17.451], [-0.498, 4.487, 19.599], [8.006, 3.016, 22.153], [-0.607, 1.464, 19.658], [1.641, 1.267, 21.878], [9.417, 4.763, 21.675], [0.216, 8.218, 17.828], [1.644, 8.268, 21.879], [4.167, 4.769, 21.69], [0.309, 10.069, 19.615], [9.372, 10.02, 23.626], [6.888, 1.264, 21.874], [0.832, 1.775, 14.165], [3.841, 1.276, 19.47], [7.124, 0.904, 13.826], [1.576, 0.645, 12.516], [6.562, 4.147, 17.622], [3.828, 0.502, 12.499], [5.072, 4.219, 15.869], [2.591, 1.061, 17.905], [7.036, 6.219, 18.073], [1.755, 6.418, 12.505], [9.092, 2.032, 13.57], [1.551, 4.208, 13.426], [8.24, 8.398, 17.912], [5.945, 1.793, 12.042], [8.662, 0.879, 17.944], [9.907, 0.305, 12.284], [9.706, 8.6, 14.81], [2.157, 7.781, 15.319], [3.856, 3.72, 11.694], [1.874, 3.675, 15.782], [4.522, 8.2, 15.883], [1.321, 5.864, 16.836]]}, "notes_on_the_results": {"known_limit": "Where our DFT code holds a lanthanide's 4f shell in the core, it uses pslibrary's PAW files with an added f projector. That projector was set by agreement with VASP, so a repeat in VASP isn't wholly independent. "}, "run_times": ["melt and quench of 2 cells with the learned potential PET-MAD, 64 runs (164 atoms): 2,774 to 5,912 s each on 4 vCPUs (AMD EPYC, Intel Xeon).", "r²SCAN relaxation in our DFT code, 128 runs (164 atoms): 111 to 2,070 s each on 16 vCPUs (AMD EPYC, Intel Xeon).", "HSE06 single point in our DFT code, 4 runs (164 atoms): 469 to 1,177 s each on 16 vCPUs (AMD EPYC, Intel Xeon)."]}